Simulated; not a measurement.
{"formula": "AsSF", "space_group": "P2_1/m", "property": "relaxed structure and formation energy", "method": {"name": "r²SCAN+rVV10", "program": "dft", "known_error": "On crystals of molecules or chains in our tests, it missed measured formation enthalpies by 0.07 eV per atom and volumes by 3% on average; but in 131 F-rich crystals, r²SCAN+rVV10, mostly without a U, made every volume smaller than the measured one, by 6% on average. Its competing phases and elements may have used any of our builds. Put on one zero, their energies agreed within 0.13 meV per atom in nine of ten, but about one magnetic run in fifty ended in another state."}, "notes": ["DFT took every step of the relaxation. No distortion of lower symmetry was looked for, except any that an order of spins or orbitals brings, so the crystal may be unstable against one.", "The hull is built from a list of measured and predicted phases of these elements, in the same method. Most of those were relaxed by a learned potential and then loosely by DFT, which in a few left the potential's cell as it was.", "The formation energy is relative to grey As, orthorhombic S₈ and F₂ molecules.", "Our list of phases has no other structure of this formula, so none was compared.", "The gap in r²SCAN+rVV10 is typically 20 to 30% too narrow, by our tests."], "caution": "Some of these results are doubtful; see the notes after them.", "values": {"formation_energy_eV_per_atom": -1.062, "energy_above_hull_meV_per_atom": 54, "cohesive_energy_eV_per_atom": 3.4, "band_gap_eV": 2.82, "gap_is_direct": false, "least_direct_gap_eV": 2.94, "density_g_per_cm3": 3.38, "volume_Å3_per_atom": 20.6, "magnetic_order": "none", "dimensions_of_bonding": 1, "is_polar": false, "nearest_neighbours_Å": {"As–F": 1.8, "As–S": 2.25}, "neighbours": {"As": "1 F at 1.80 Å and 2 S at 2.25 Å [AsFS₂ trigonal pyramid]", "S": "2 As at 2.25 Å (93° apart)", "F": "1 As at 1.80 Å"}, "lowest_mixture_of_other_formulas": [{"formula": "As2S3", "space_group": "P2_1/c", "share_of_atoms": 0.556, "formation_energy_eV_per_atom": -0.172, "structure_is_from": "the Materials Project"}, {"formula": "AsF3", "space_group": "Pna2_1", "share_of_atoms": 0.444, "formation_energy_eV_per_atom": -2.296, "structure_is_from": "the Materials Project"}], "energy_above_that_mixture_meV_per_atom": 54, "lower_form_from_a_second_start": {"space_group": "C2/m", "cell": {"a": 8.069, "b": 3.288, "c": 9.368, "beta": 96.57}, "sites": [["As", "4i", 0.1334, 0, 0.315], ["S", "4i", 0.315, 0, 0.8403], ["F", "4i", 0.3385, 0, 0.4133]]}}, "structure": {"cell": {"a": 4.668, "b": 3.266, "c": 8.117, "beta": 92.7}, "sites": [["As", "2e", 0.2366, 0.25, 0.1702], ["S", "2e", 0.764, 0.25, 0.6393], ["F", "2e", 0.6166, 0.25, 0.1407]], "relaxed_in": "r²SCAN+rVV10", "before_relaxation": {"source": "a calculated one from the Alexandria database", "space_group": "P-1", "cell": {"a": 3.291, "b": 4.795, "c": 9.891, "alpha": 93.33, "beta": 97.43, "gamma": 93.13}, "sites": [["As", "2i", 0.1637, 0.2506, 0.3299], ["S", "2i", 0.398, 0.7441, 0.8301], ["F", "2i", 0.2124, 0.6259, 0.3807]]}}, "notes_on_the_results": {"notes": ["The crystal's relaxation began in space group P-1 with 6 atoms in the primitive cell, and ended within 0.03 Å of the higher symmetry of space group P2_1/m.", "Through its 2 S and 1 F, As shares corners with 2 As (As–S–As 93°).", "The strongest bonds, judged by their lengths, form chains, and the shortest contact between those is As–F at 2.89 Å.", "Started from a learned potential's guess instead, DFT relaxes the crystal into another form, with space group C2/m and 20.57 Å³ per atom, which is 5 meV per atom lower.", "Neighbours in that form: As has 1 F at 1.80 Å and 2 S at 2.27 Å [AsFS₂ trigonal pyramid]. S has 2 As at 2.27 Å (93° apart). F has 1 As at 1.80 Å.", "In that form the strongest bonds, judged by their lengths, form chains, and the shortest contact between those is F–F at 2.81 Å.", "The other values and the later notes are of the crystal, and not of that form.", "No moments survive from a start with parallel spins.", "The band gap is indirect, from a point near k = (0.25, 0, −0.24) to a point near k = (0.47, 0, 0.11). The least direct gap lies at a point near k = (0.47, 0, −0.22). Here k is in the reciprocal axes of the conventional cell."]}, "run_times": {"relaxation_and_ground_state": ["The learned potential PET-MAD, first guess at the structure, which DFT may not use (6 atoms): 21 s on 4 vCPUs (AMD EPYC).", "r²SCAN+rVV10 single point, 2 runs (6 atoms, spin-polarised): 17 s (80 k-points) and 17 s (70 k-points) on 4 vCPUs (AMD EPYC).", "r²SCAN+rVV10 relaxation, 5 runs (6 atoms): from 7 s (84 k-points, 6 steps) to 17 s (324 k-points, 5 steps) on 16 vCPUs (AMD EPYC), summing to 61 s.", "r²SCAN+rVV10 relaxation, 2 runs (6 atoms): 18 s (48 k-points, 8 steps) and 23 s (40 k-points, 10 steps) on 4 vCPUs (AMD EPYC).", "r²SCAN+rVV10 single point with band energies (6 atoms, 80 k-points, bands at 245 k-points): 8 s on 16 vCPUs (AMD EPYC).", "r²SCAN+rVV10 single point with band energies, 2 runs (6 atoms, 80 k-points): 10 s (bands at 60 k-points) and 15 s (bands at 75 k-points) on 4 vCPUs (AMD EPYC).", "Together these used 26 vCPU-minutes."]}}